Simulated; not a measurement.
{"series": "On fluorides and fluorinated surfaces, a metal atom takes as many NH₂ as its valence", "what_changes": "the surface", "about": "These values are gathered from the members' own records, and the series may have further members that aren't given here. A pair of members is compared in the methods that have both. The methods disagree on it if two put it in opposite orders, each by more than any stated margin, and it's otherwise too close to tell if one is within that margin. Signs are counted likewise. A percentage is null where the mean size is within the margin. Agreement between methods doesn't show that they're right.", "quantities": [{"quantity": "the energy to take up the last ligand from its acid, in eV", "methods_and_checks": ["A model of a step in thermal atomic layer etching. Materials and reagents are varied systematically, so this pair needn't be a known or workable etch. Each value is the energy of its equation's right side less the left, so a large positive one is a very unfavourable step. What isn't in square brackets is a gas. Each gas is the one written molecule, though some would condense or form dimers, as those of Al and Ga do strongly. Plane-wave PAW DFT, with no zero-point terms. Learned potentials proposed the structures, r²SCAN+rVV10 converged them, and any other method is a single point on those. RPBE has no dispersion term, so can put a state that dispersion binds, as it does a large adsorbed molecule, far too high. This sort missed our check against the temperatures at which chlorosilanes and TiCl₄ begin to etch fluoride powders, which tests only an order. Over 17 cases, the energy of an atom's whole removal from one flat face in r²SCAN+rVV10 put 28 of 38 like pairs (74%) in the measured order, where the mark was 75% and chance gives 50%. Those cases rest on seven slabs, and no other ligand or sort of surface was tested. With two or more ligands on the atom, one search alone can miss a far lower form. "], "members": [{"member": "GaF₃(01-12) at its fivefold site", "note": "[Ga with 2 NH₂] + NH₃ → [Ga with 3 NH₂] + HF. With 2 NH₂, 1 of the surface's own F has gone to a new site, and that state's energy includes this, on which the methods can differ much. With 3 NH₂, 1 NH₂ lies under the surface, and no way there was calculated. So that state's energy isn't that of binding on top. By a learned potential, the surface with 2 NH₂ on its Ga atom and 2 F fewer is metastable by about 0.3 eV.", "r²SCAN+rVV10": 0.25, "HSE06-D3(BJ)": 0.16, "rev-vdW-DF2": 0.14, "RPBE": 0.53, "ωB97M-V": 0.17}, {"member": "HfF₄(100)", "note": "[Hf with 3 NH₂] + NH₃ → [Hf with 4 NH₂] + HF.", "r²SCAN+rVV10": 1.23, "HSE06-D3(BJ)": 1.12, "rev-vdW-DF2": 1.18, "RPBE": 1.45, "ωB97M-V": 1.17}, {"member": "LaF₃(0001)", "note": "[La with 2 NH₂] + NH₃ → [La with 3 NH₂] + HF. By a learned potential, the surface with 3 NH₂ on its La atom and 3 F fewer is metastable by about 0.3 eV.", "r²SCAN+rVV10": 1.84, "HSE06-D3(BJ)": 1.7, "rev-vdW-DF2": 1.75, "RPBE": 1.85, "ωB97M-V": 1.77}, {"member": "LiF(100)", "note": "[surface] + NH₃ → [Li with 1 NH₂] + HF.", "r²SCAN+rVV10": 2.32, "HSE06-D3(BJ)": 2.17, "rev-vdW-DF2": 2.29, "RPBE": 2.4, "ωB97M-V": 2.26}, {"member": "MgF₂(110)", "note": "[Mg with 1 NH₂] + NH₃ → [Mg with 2 NH₂] + HF. By a learned potential, the surface with 1 NH₂ on its Mg atom and 1 F fewer is metastable by about 0.3 eV.", "r²SCAN+rVV10": 1.83, "HSE06-D3(BJ)": 1.72, "rev-vdW-DF2": 1.81, "RPBE": 2.0, "ωB97M-V": 1.78}, {"member": "ScF₃(100) at its fivefold site", "note": "[Sc with 2 NH₂] + NH₃ → [Sc with 3 NH₂] + HF. With 3 NH₂, 1 NH₂ lies under the surface, and no way there was calculated. So that state's energy isn't that of binding on top. By a learned potential, the surface with 3 NH₂ on its Sc atom and 3 F fewer is metastable by about 0.3 eV. Its own record lists a doubt.", "r²SCAN+rVV10": 1.49, "HSE06-D3(BJ)": 1.43, "rev-vdW-DF2": 1.45, "RPBE": 1.72, "ωB97M-V": 1.5}, {"member": "SnF₄(001)", "note": "[Sn with 3 NH₂] + NH₃ → [Sn with 4 NH₂] + HF. With 4 NH₂, 1 NH₂ lies under the surface, and no way there was calculated. So that state's energy isn't that of binding on top.", "r²SCAN+rVV10": 0.12, "HSE06-D3(BJ)": 0.19, "rev-vdW-DF2": -0.02, "RPBE": 0.51, "ωB97M-V": 0.08}, {"member": "SrF₂(111)", "note": "[Sr with 1 NH₂] + NH₃ → [Sr with 2 NH₂] + HF.", "r²SCAN+rVV10": 2.02, "HSE06-D3(BJ)": 1.91, "rev-vdW-DF2": 1.96, "RPBE": 2.04, "ωB97M-V": 1.97}, {"member": "fluorinated bixbyite In₂O₃(111), with 3.4 F per nm²", "note": "[In with 2 NH₂] + NH₃ → [In with 3 NH₂] + HF.", "r²SCAN+rVV10": 0.92, "HSE06-D3(BJ)": 0.74, "rev-vdW-DF2": 0.82, "RPBE": 0.95, "ωB97M-V": 0.86}, {"member": "fluorinated monoclinic HfO₂(-111), with 18.3 F per nm²", "note": "[Hf with 3 NH₂] + NH₃ → [Hf with 4 NH₂] + HF. It starts from a rebuilt surface, 1.19 eV below the prepared one in r²SCAN+rVV10, in which the Hf atom has already come out onto the surface, 6.3 Å from its site, and has 6 F as neighbours. An O and an F have also traded sites 8 Å from that atom, which gives 0.2 eV of that gain. With 3 NH₂, 1 of the surface's own O has changed site. That state's energy includes this, on which the methods can differ much. With 3 NH₂, the Hf atom has moved 6.5 Å from its place in the rebuilt surface. With 4 NH₂, 1 of the surface's own O has changed site. That state's energy includes this, on which the methods can differ much. With 4 NH₂, the Hf atom has moved 6.6 Å from its place in the rebuilt surface. The whole face can rebuild to a lower form. Its own record lists a doubt.", "r²SCAN+rVV10": 0.98, "HSE06-D3(BJ)": 0.81, "rev-vdW-DF2": 0.91, "RPBE": 1.12, "ωB97M-V": 0.88}, {"member": "fluorinated monoclinic ZrO₂(-111), with 18.0 F per nm²", "note": "[Zr with 3 NH₂] + NH₃ → [Zr with 4 NH₂] + HF. It starts from a rebuilt surface, 0.85 eV below the prepared one in r²SCAN+rVV10, in which the Zr atom has already come out onto the surface, 6.4 Å from its site, and has 6 F as neighbours. An O and an F have also traded sites 8 Å from that atom, which gives 0.2 eV of that gain. With 3 NH₂, 1 of the surface's own O has changed site. That state's energy includes this, on which the methods can differ much. With 3 NH₂, the Zr atom has moved 6.5 Å from its place in the rebuilt surface. With 4 NH₂, 1 of the surface's own O has changed site. That state's energy includes this, on which the methods can differ much. With 4 NH₂, the Zr atom has moved 6.7 Å from its place in the rebuilt surface. The whole face can rebuild to a lower form. Its own record lists a doubt.", "r²SCAN+rVV10": 1.01, "HSE06-D3(BJ)": 0.85, "rev-vdW-DF2": 0.95, "RPBE": 1.18, "ωB97M-V": 0.94}, {"member": "fluorinated rutile SnO₂(110), with 9.3 F per nm²", "note": "[Sn with 3 NH₂] + NH₃ → [Sn with 4 NH₂] + HF. With 3 NH₂, 2 of the surface's own O have changed site. That state's energy includes this, on which the methods can differ much. With 3 NH₂, the Sn atom has moved 4.8 Å from its site, and is already partly removed. On the surface SnN₄H₈ is held as a cation, with a Bader charge of +0.4. With 4 NH₂, 1 of the surface's own O has changed site. That state's energy includes this, on which the methods can differ much. With 4 NH₂, the Sn atom has moved 5.7 Å from its site, and is already partly removed. By a learned potential, the surface with 3 NH₂ on its Sn atom and 3 F fewer is metastable by about 3.1 eV. Its own record lists a doubt.", "r²SCAN+rVV10": 0.78, "HSE06-D3(BJ)": 0.64, "rev-vdW-DF2": 0.57, "RPBE": 0.66, "ωB97M-V": 0.72}, {"member": "fluorinated wurtzite ZnO(10-10), with 11.9 F per nm²", "note": "[Zn with 1 NH₂] + NH₃ → [Zn with 2 NH₂] + HF. With 2 NH₂, 1 of the surface's own O has changed site. That state's energy includes this, on which the methods can differ much. The whole face can rebuild to a lower form.", "r²SCAN+rVV10": 0.05, "HSE06-D3(BJ)": -0.14, "rev-vdW-DF2": -0.13, "RPBE": -0.14, "ωB97M-V": -0.06}, {"member": "fluorinated α-Al₂O₃(0001), with 10.2 F per nm²", "note": "[Al with 2 NH₂] + NH₃ → [Al with 3 NH₂] + HF. It starts from a rebuilt surface, 0.97 eV below the prepared one in r²SCAN+rVV10, in which the Al atom has moved 5.5 Å and has 3 F and 3 O as neighbours. Its own record lists a doubt.", "r²SCAN+rVV10": 0.92, "HSE06-D3(BJ)": 0.77, "rev-vdW-DF2": 0.84, "RPBE": 0.95, "ωB97M-V": 0.85}, {"member": "fluorinated α-Al₂O₃(0001), with 15.3 F per nm²", "note": "[Al with 2 NH₂] + NH₃ → [Al with 3 NH₂] + HF. Its own record lists a doubt.", "r²SCAN+rVV10": 1.07, "HSE06-D3(BJ)": 0.88, "rev-vdW-DF2": 0.97, "RPBE": 1.19, "ωB97M-V": 0.97}, {"member": "fluorinated β-Ga₂O₃(010), with 11.6 F per nm²", "note": "[Ga with 2 NH₂] + NH₃ → [Ga with 3 NH₂] + HF. By a learned potential, the surface with 3 NH₂ on its Ga atom and 3 F fewer is metastable by about 0.5 eV. The whole face can rebuild to a lower form.", "r²SCAN+rVV10": 0.56, "HSE06-D3(BJ)": 0.43, "rev-vdW-DF2": 0.48, "RPBE": 0.75, "ωB97M-V": 0.51}, {"member": "α-AlF₃(01-12) at its fivefold site", "note": "[Al with 2 NH₂] + NH₃ → [Al with 3 NH₂] + HF. By a learned potential, the surface with 3 NH₂ on its Al atom and 3 F fewer is metastable by about 0.4 eV.", "r²SCAN+rVV10": 1.46, "HSE06-D3(BJ)": 1.29, "rev-vdW-DF2": 1.41, "RPBE": 1.67, "ωB97M-V": 1.39}, {"member": "α-AlF₃(01-12) at its sixfold site", "note": "[Al with 2 NH₂] + NH₃ → [Al with 3 NH₂] + HF. With 2 NH₂, 1 of the surface's own F has gone to a new site, and that state's energy includes this, on which the methods can differ much.", "r²SCAN+rVV10": 0.85, "HSE06-D3(BJ)": 0.75, "rev-vdW-DF2": 0.78, "RPBE": 1.04, "ωB97M-V": 0.79}, {"member": "α-AlF₃(01-12) with one added AlF₃ unit", "note": "[Al with 2 NH₂] + NH₃ → [Al with 3 NH₂] + HF. With 2 NH₂, the Al atom has moved 3.4 Å from its site. With 3 NH₂, the Al atom has moved 3.5 Å from its site.", "r²SCAN+rVV10": 0.64, "HSE06-D3(BJ)": 0.5, "rev-vdW-DF2": 0.55, "RPBE": 0.67, "ωB97M-V": 0.57}, {"member": "β-ZrF₄(100)", "note": "[Zr with 3 NH₂] + NH₃ → [Zr with 4 NH₂] + HF. By a learned potential, the surface with 4 NH₂ on its Zr atom and 4 F fewer is metastable by about 0.9 eV.", "r²SCAN+rVV10": 1.27, "HSE06-D3(BJ)": 1.17, "rev-vdW-DF2": 1.24, "RPBE": 1.52, "ωB97M-V": 1.24}, {"member": "β-ZrF₄(100) with one added ZrF₄ unit", "note": "[Zr with 3 NH₂] + NH₃ → [Zr with 4 NH₂] + HF. It starts from a rebuilt surface, 0.06 eV below the prepared one in r²SCAN+rVV10, in which the Zr atom has 6 F as neighbours. HSE06-D3(BJ), rev-vdW-DF2 and above all RPBE put the prepared surface below the rebuilt one, which shifts their values wherever only one side is rebuilt. With 3 NH₂, the Zr atom has moved 2.9 Å from its place in the rebuilt surface. With 4 NH₂, the Zr atom has moved 2.9 Å from its place in the rebuilt surface. By a learned potential, the surface with 3 NH₂ on its Zr atom and 3 F fewer is metastable by about 1.2 eV.", "r²SCAN+rVV10": 0.77, "HSE06-D3(BJ)": 0.62, "rev-vdW-DF2": 0.71, "RPBE": 0.89, "ωB97M-V": 0.71}], "agreement": {"margin": 0.03, "all methods but RPBE": {"on_each_member's_sign": {"agree": 19, "disagree": 1, "too_close_to_tell": 1}, "on_each_pair's_order": {"agree": 198, "disagree": 0, "too_close_to_tell": 12}}, "all methods": {"on_each_member's_sign": {"agree": 19, "disagree": 1, "too_close_to_tell": 1}, "on_each_pair's_order": {"agree": 196, "disagree": 4, "too_close_to_tell": 10}}, "HSE06-D3(BJ) against r²SCAN+rVV10": {"on_each_member's_sign": {"agree": 20, "disagree": 1}, "on_each_pair's_order": {"agree": 201, "disagree": 0, "too_close_to_tell": 9}, "mean_difference": -0.127, "mean_absolute_difference_as_percent_of_the_mean_size": 12.6, "mean_absolute_difference_in_changes_between_members_as_percent_of_their_mean_size": 8.1}, "rev-vdW-DF2 against r²SCAN+rVV10": {"on_each_member's_sign": {"agree": 19, "disagree": 1, "too_close_to_tell": 1}, "on_each_pair's_order": {"agree": 203, "disagree": 0, "too_close_to_tell": 7}, "mean_difference": -0.0819, "mean_absolute_difference_as_percent_of_the_mean_size": 7.7, "mean_absolute_difference_in_changes_between_members_as_percent_of_their_mean_size": 7.4}, "ωB97M-V against r²SCAN+rVV10": {"on_each_member's_sign": {"agree": 20, "disagree": 1}, "on_each_pair's_order": {"agree": 202, "disagree": 0, "too_close_to_tell": 8}, "mean_difference": -0.0624, "mean_absolute_difference_as_percent_of_the_mean_size": 5.9, "mean_absolute_difference_in_changes_between_members_as_percent_of_their_mean_size": 3.9}, "RPBE against r²SCAN+rVV10": {"on_each_member's_sign": {"agree": 20, "disagree": 1}, "on_each_pair's_order": {"agree": 198, "disagree": 4, "too_close_to_tell": 8}, "mean_difference": 0.122, "mean_absolute_difference_as_percent_of_the_mean_size": 14.3, "mean_absolute_difference_in_changes_between_members_as_percent_of_their_mean_size": 21.7}}}, {"quantity": "the energy for the atom to leave with its ligands, in eV", "methods_and_checks": ["A model of a step in thermal atomic layer etching. Materials and reagents are varied systematically, so this pair needn't be a known or workable etch. Each value is the energy of its equation's right side less the left, so a large positive one is a very unfavourable step. What isn't in square brackets is a gas. Each gas is the one written molecule, though some would condense or form dimers, as those of Al and Ga do strongly. Plane-wave PAW DFT, with no zero-point terms. Learned potentials proposed the structures, r²SCAN+rVV10 converged them, and any other method is a single point on those. RPBE has no dispersion term, so can put a state that dispersion binds, as it does a large adsorbed molecule, far too high. This sort missed our check against the temperatures at which chlorosilanes and TiCl₄ begin to etch fluoride powders, which tests only an order. Over 17 cases, the energy of an atom's whole removal from one flat face in r²SCAN+rVV10 put 28 of 38 like pairs (74%) in the measured order, where the mark was 75% and chance gives 50%. Those cases rest on seven slabs, and no other ligand or sort of surface was tested. With two or more ligands on the atom, one search alone can miss a far lower form. "], "members": [{"member": "GaF₃(01-12) at its fivefold site", "note": "[Ga with 3 NH₂] → [vacancy] + Ga(NH₂)₃. With 3 NH₂, 1 NH₂ lies under the surface, and no way there was calculated. So that state's energy isn't that of binding on top. In r²SCAN+rVV10 the vacancy can heal by 1.1 eV.", "r²SCAN+rVV10": 6.13, "HSE06-D3(BJ)": 5.71, "rev-vdW-DF2": 5.35, "RPBE": 3.22, "ωB97M-V": 5.97}, {"member": "HfF₄(100)", "note": "[Hf with 4 NH₂] → [vacancy] + Hf(NH₂)₄.", "r²SCAN+rVV10": 4.88, "HSE06-D3(BJ)": 4.57, "rev-vdW-DF2": 3.94, "RPBE": 1.51, "ωB97M-V": 4.93}, {"member": "LaF₃(0001)", "note": "[La with 3 NH₂] → [vacancy] + La(NH₂)₃. By a learned potential, the surface with 3 NH₂ on its La atom and 3 F fewer is metastable by about 0.3 eV.", "r²SCAN+rVV10": 6.02, "HSE06-D3(BJ)": 5.72, "rev-vdW-DF2": 5.13, "RPBE": 2.51, "ωB97M-V": 6.22}, {"member": "LiF(100)", "note": "[Li with 1 NH₂] → [vacancy] + Li(NH₂).", "r²SCAN+rVV10": 3.51, "HSE06-D3(BJ)": 3.67, "rev-vdW-DF2": 3.13, "RPBE": 2.48, "ωB97M-V": 3.43}, {"member": "MgF₂(110)", "note": "[Mg with 2 NH₂] → [vacancy] + Mg(NH₂)₂. By a learned potential, the surface with 2 NH₂ on its Mg atom and 2 F fewer is metastable by about 0.3 eV. In r²SCAN+rVV10 the vacancy can heal by 1.0 eV.", "r²SCAN+rVV10": 5.22, "HSE06-D3(BJ)": 5.02, "rev-vdW-DF2": 4.48, "RPBE": 3.13, "ωB97M-V": 5.0}, {"member": "ScF₃(100) at its fivefold site", "note": "[Sc with 3 NH₂] → [vacancy] + Sc(NH₂)₃. With 3 NH₂, 1 NH₂ lies under the surface, and no way there was calculated. So that state's energy isn't that of binding on top. By a learned potential, the surface with 3 NH₂ on its Sc atom and 3 F fewer is metastable by about 0.3 eV. In r²SCAN+rVV10 the vacancy can heal by 0.5 eV. Its own record lists a doubt.", "r²SCAN+rVV10": 5.45, "HSE06-D3(BJ)": 5.88, "rev-vdW-DF2": 5.14, "RPBE": 4.39, "ωB97M-V": 5.49}, {"member": "SnF₄(001)", "note": "[Sn with 4 NH₂] → [vacancy] + Sn(NH₂)₄. With 4 NH₂, 1 NH₂ lies under the surface, and no way there was calculated. So that state's energy isn't that of binding on top.", "r²SCAN+rVV10": 6.35, "HSE06-D3(BJ)": 5.91, "rev-vdW-DF2": 5.62, "RPBE": 3.18, "ωB97M-V": 6.06}, {"member": "SrF₂(111)", "note": "[Sr with 2 NH₂] → [vacancy] + Sr(NH₂)₂.", "r²SCAN+rVV10": 6.12, "HSE06-D3(BJ)": 6.07, "rev-vdW-DF2": 5.58, "RPBE": 4.27, "ωB97M-V": 6.23}, {"member": "fluorinated bixbyite In₂O₃(111), with 3.4 F per nm²", "note": "[In with 3 NH₂] → [vacancy] + In(NH₂)₃.", "r²SCAN+rVV10": 5.91, "HSE06-D3(BJ)": 5.72, "rev-vdW-DF2": 4.98, "RPBE": 3.1, "ωB97M-V": 5.97}, {"member": "fluorinated monoclinic HfO₂(-111), with 18.3 F per nm²", "note": "[Hf with 4 NH₂] → [vacancy] + Hf(NH₂)₄. It starts from a rebuilt surface, 1.19 eV below the prepared one in r²SCAN+rVV10, in which the Hf atom has already come out onto the surface, 6.3 Å from its site, and has 6 F as neighbours. An O and an F have also traded sites 8 Å from that atom, which gives 0.2 eV of that gain. With 4 NH₂, 1 of the surface's own O has changed site. That state's energy includes this, on which the methods can differ much. With 4 NH₂, the Hf atom has moved 6.6 Å from its place in the rebuilt surface. The whole face can rebuild to a lower form. Its own record lists a doubt.", "r²SCAN+rVV10": 4.72, "HSE06-D3(BJ)": 4.62, "rev-vdW-DF2": 3.85, "RPBE": 1.09, "ωB97M-V": 4.93}, {"member": "fluorinated monoclinic ZrO₂(-111), with 18.0 F per nm²", "note": "[Zr with 4 NH₂] → [vacancy] + Zr(NH₂)₄. It starts from a rebuilt surface, 0.85 eV below the prepared one in r²SCAN+rVV10, in which the Zr atom has already come out onto the surface, 6.4 Å from its site, and has 6 F as neighbours. An O and an F have also traded sites 8 Å from that atom, which gives 0.2 eV of that gain. With 4 NH₂, 1 of the surface's own O has changed site. That state's energy includes this, on which the methods can differ much. With 4 NH₂, the Zr atom has moved 6.7 Å from its place in the rebuilt surface. The whole face can rebuild to a lower form. Its own record lists a doubt.", "r²SCAN+rVV10": 4.57, "HSE06-D3(BJ)": 4.58, "rev-vdW-DF2": 3.82, "RPBE": 1.04, "ωB97M-V": 4.78}, {"member": "fluorinated rutile SnO₂(110), with 9.3 F per nm²", "note": "[Sn with 4 NH₂] → [vacancy] + Sn(NH₂)₄. On the surface SnN₄H₈ is held as a cation, with a Bader charge of +0.4. With 4 NH₂, 1 of the surface's own O has changed site. That state's energy includes this, on which the methods can differ much. With 4 NH₂, the Sn atom has moved 5.7 Å from its site, and is already partly removed. By a learned potential, the surface with 4 NH₂ on its Sn atom and 4 F fewer is metastable by about 2.8 eV. Its own record lists a doubt.", "r²SCAN+rVV10": 4.04, "HSE06-D3(BJ)": 4.12, "rev-vdW-DF2": 3.62, "RPBE": 2.19, "ωB97M-V": 4.1}, {"member": "fluorinated wurtzite ZnO(10-10), with 11.9 F per nm²", "note": "[Zn with 2 NH₂] → [vacancy] + Zn(NH₂)₂. With 2 NH₂, 1 of the surface's own O has changed site. That state's energy includes this, on which the methods can differ much. Around the vacancy, 1 of the surface's own O has changed site. That state's energy includes this, on which the methods can differ much. The whole face can rebuild to a lower form.", "r²SCAN+rVV10": 3.8, "HSE06-D3(BJ)": 3.81, "rev-vdW-DF2": 3.47, "RPBE": 2.61, "ωB97M-V": 3.81}, {"member": "fluorinated α-Al₂O₃(0001), with 10.2 F per nm²", "note": "[Al with 3 NH₂] → [vacancy] + Al(NH₂)₃. It starts from a rebuilt surface, 0.97 eV below the prepared one in r²SCAN+rVV10, in which the Al atom has moved 5.5 Å and has 3 F and 3 O as neighbours. Its own record lists a doubt.", "r²SCAN+rVV10": 6.14, "HSE06-D3(BJ)": 6.23, "rev-vdW-DF2": 5.67, "RPBE": 4.39, "ωB97M-V": 6.04}, {"member": "fluorinated α-Al₂O₃(0001), with 15.3 F per nm²", "note": "[Al with 3 NH₂] → [vacancy] + Al(NH₂)₃. Its own record lists a doubt.", "r²SCAN+rVV10": 5.07, "HSE06-D3(BJ)": 5.16, "rev-vdW-DF2": 4.38, "RPBE": 2.26, "ωB97M-V": 5.04}, {"member": "fluorinated β-Ga₂O₃(010), with 11.6 F per nm²", "note": "[Ga with 3 NH₂] → [vacancy] + Ga(NH₂)₃. By a learned potential, the surface with 3 NH₂ on its Ga atom and 3 F fewer is metastable by about 0.5 eV. In r²SCAN+rVV10 the vacancy can heal by 1.2 eV. The whole face can rebuild to a lower form.", "r²SCAN+rVV10": 6.35, "HSE06-D3(BJ)": 5.94, "rev-vdW-DF2": 5.51, "RPBE": 3.33, "ωB97M-V": 6.29}, {"member": "α-AlF₃(01-12) at its fivefold site", "note": "[Al with 3 NH₂] → [vacancy] + Al(NH₂)₃. By a learned potential, the surface with 3 NH₂ on its Al atom and 3 F fewer is metastable by about 0.4 eV. In r²SCAN+rVV10 the vacancy can heal by 0.7 eV.", "r²SCAN+rVV10": 5.81, "HSE06-D3(BJ)": 5.48, "rev-vdW-DF2": 4.98, "RPBE": 2.85, "ωB97M-V": 5.65}, {"member": "α-AlF₃(01-12) at its sixfold site", "note": "[Al with 3 NH₂] → [vacancy] + Al(NH₂)₃. In r²SCAN+rVV10 the vacancy can heal by 0.8 eV.", "r²SCAN+rVV10": 6.9, "HSE06-D3(BJ)": 6.55, "rev-vdW-DF2": 6.07, "RPBE": 4.02, "ωB97M-V": 6.7}, {"member": "α-AlF₃(01-12) with one added AlF₃ unit", "note": "[Al with 3 NH₂] → [vacancy] + Al(NH₂)₃. With 3 NH₂, the Al atom has moved 3.5 Å from its site.", "r²SCAN+rVV10": 5.21, "HSE06-D3(BJ)": 5.06, "rev-vdW-DF2": 4.69, "RPBE": 3.31, "ωB97M-V": 5.08}, {"member": "β-ZrF₄(100)", "note": "[Zr with 4 NH₂] → [vacancy] + Zr(NH₂)₄. By a learned potential, the surface with 4 NH₂ on its Zr atom and 4 F fewer is metastable by about 0.9 eV.", "r²SCAN+rVV10": 4.62, "HSE06-D3(BJ)": 4.36, "rev-vdW-DF2": 3.72, "RPBE": 1.25, "ωB97M-V": 4.64}, {"member": "β-ZrF₄(100) with one added ZrF₄ unit", "note": "[Zr with 4 NH₂] → [vacancy] + Zr(NH₂)₄. It starts from a rebuilt surface, 0.06 eV below the prepared one in r²SCAN+rVV10, in which the Zr atom has 6 F as neighbours. HSE06-D3(BJ), rev-vdW-DF2 and above all RPBE put the prepared surface below the rebuilt one, which shifts their values wherever only one side is rebuilt. With 4 NH₂, the Zr atom has moved 2.9 Å from its place in the rebuilt surface. By a learned potential, the surface with 4 NH₂ on its Zr atom and 4 F fewer is metastable by about 0.6 eV.", "r²SCAN+rVV10": 4.24, "HSE06-D3(BJ)": 3.93, "rev-vdW-DF2": 3.54, "RPBE": 1.06, "ωB97M-V": 4.22}], "agreement": {"margin": 0.03, "all methods but RPBE": {"on_each_member's_sign": {"agree": 21, "disagree": 0}, "on_each_pair's_order": {"agree": 182, "disagree": 18, "too_close_to_tell": 10}}, "all methods": {"on_each_member's_sign": {"agree": 21, "disagree": 0}, "on_each_pair's_order": {"agree": 142, "disagree": 54, "too_close_to_tell": 14}}, "HSE06-D3(BJ) against r²SCAN+rVV10": {"on_each_member's_sign": {"agree": 21, "disagree": 0}, "on_each_pair's_order": {"agree": 187, "disagree": 13, "too_close_to_tell": 10}, "mean_difference": -0.14, "mean_absolute_difference_as_percent_of_the_mean_size": 4.2, "mean_absolute_difference_in_changes_between_members_as_percent_of_their_mean_size": 23.8}, "rev-vdW-DF2 against r²SCAN+rVV10": {"on_each_member's_sign": {"agree": 21, "disagree": 0}, "on_each_pair's_order": {"agree": 195, "disagree": 7, "too_close_to_tell": 8}, "mean_difference": -0.685, "mean_absolute_difference_as_percent_of_the_mean_size": 13.0, "mean_absolute_difference_in_changes_between_members_as_percent_of_their_mean_size": 21.6}, "ωB97M-V against r²SCAN+rVV10": {"on_each_member's_sign": {"agree": 21, "disagree": 0}, "on_each_pair's_order": {"agree": 195, "disagree": 6, "too_close_to_tell": 9}, "mean_difference": -0.0229, "mean_absolute_difference_as_percent_of_the_mean_size": 2.2, "mean_absolute_difference_in_changes_between_members_as_percent_of_their_mean_size": 15.1}, "RPBE against r²SCAN+rVV10": {"on_each_member's_sign": {"agree": 21, "disagree": 0}, "on_each_pair's_order": {"agree": 154, "disagree": 45, "too_close_to_tell": 11}, "mean_difference": -2.57, "mean_absolute_difference_as_percent_of_the_mean_size": 48.5, "mean_absolute_difference_in_changes_between_members_as_percent_of_their_mean_size": 88.5}}}, {"quantity": "the energy of the whole removal from this site, in eV", "methods_and_checks": ["A model of a step in thermal atomic layer etching. Materials and reagents are varied systematically, so this pair needn't be a known or workable etch. Each value is the energy of its equation's right side less the left, so a large positive one is a very unfavourable step. What isn't in square brackets is a gas. Each gas is the one written molecule, though some would condense or form dimers, as those of Al and Ga do strongly. Plane-wave PAW DFT, with no zero-point terms. Learned potentials proposed the structures, r²SCAN+rVV10 converged them, and any other method is a single point on those. RPBE has no dispersion term, so can put a state that dispersion binds, as it does a large adsorbed molecule, far too high. This sort missed our check against the temperatures at which chlorosilanes and TiCl₄ begin to etch fluoride powders, which tests only an order. Over 17 cases, the energy of an atom's whole removal from one flat face in r²SCAN+rVV10 put 28 of 38 like pairs (74%) in the measured order, where the mark was 75% and chance gives 50%. Those cases rest on seven slabs, and no other ligand or sort of surface was tested. With two or more ligands on the atom, one search alone can miss a far lower form. "], "members": [{"member": "GaF₃(01-12) at its fivefold site", "note": "[surface] + 3 NH₃ → [vacancy] + Ga(NH₂)₃ + 3 HF. In r²SCAN+rVV10 the vacancy can heal by 1.1 eV.", "r²SCAN+rVV10": 6.2, "HSE06-D3(BJ)": 5.48, "rev-vdW-DF2": 5.08, "RPBE": 3.78, "ωB97M-V": 5.85}, {"member": "HfF₄(100)", "note": "[surface] + 4 NH₃ → [vacancy] + Hf(NH₂)₄ + 4 HF.", "r²SCAN+rVV10": 8.69, "HSE06-D3(BJ)": 7.96, "rev-vdW-DF2": 7.56, "RPBE": 5.83, "ωB97M-V": 8.52}, {"member": "LaF₃(0001)", "note": "[surface] + 3 NH₃ → [vacancy] + La(NH₂)₃ + 3 HF.", "r²SCAN+rVV10": 11.08, "HSE06-D3(BJ)": 10.39, "rev-vdW-DF2": 9.99, "RPBE": 7.74, "ωB97M-V": 11.16}, {"member": "LiF(100)", "note": "[surface] + NH₃ → [vacancy] + Li(NH₂) + HF.", "r²SCAN+rVV10": 5.83, "HSE06-D3(BJ)": 5.84, "rev-vdW-DF2": 5.42, "RPBE": 4.87, "ωB97M-V": 5.69}, {"member": "MgF₂(110)", "note": "[surface] + 2 NH₃ → [vacancy] + Mg(NH₂)₂ + 2 HF. In r²SCAN+rVV10 the vacancy can heal by 1.0 eV.", "r²SCAN+rVV10": 8.88, "HSE06-D3(BJ)": 8.51, "rev-vdW-DF2": 8.04, "RPBE": 7.0, "ωB97M-V": 8.54}, {"member": "ScF₃(100) at its fivefold site", "note": "[surface] + 3 NH₃ → [vacancy] + Sc(NH₂)₃ + 3 HF. In r²SCAN+rVV10 the vacancy can heal by 0.5 eV. Its own record lists a doubt.", "r²SCAN+rVV10": 9.22, "HSE06-D3(BJ)": 9.49, "rev-vdW-DF2": 8.83, "RPBE": 8.67, "ωB97M-V": 9.13}, {"member": "SnF₄(001)", "note": "[surface] + 4 NH₃ → [vacancy] + Sn(NH₂)₄ + 4 HF.", "r²SCAN+rVV10": 6.84, "HSE06-D3(BJ)": 5.95, "rev-vdW-DF2": 5.36, "RPBE": 3.76, "ωB97M-V": 6.33}, {"member": "SrF₂(111)", "note": "[surface] + 2 NH₃ → [vacancy] + Sr(NH₂)₂ + 2 HF.", "r²SCAN+rVV10": 10.18, "HSE06-D3(BJ)": 9.92, "rev-vdW-DF2": 9.53, "RPBE": 8.37, "ωB97M-V": 10.19}, {"member": "fluorinated bixbyite In₂O₃(111), with 3.4 F per nm²", "note": "[surface] + 3 NH₃ → [vacancy] + In(NH₂)₃ + 3 HF.", "r²SCAN+rVV10": 8.28, "HSE06-D3(BJ)": 7.56, "rev-vdW-DF2": 7.02, "RPBE": 5.54, "ωB97M-V": 8.16}, {"member": "fluorinated monoclinic HfO₂(-111), with 18.3 F per nm²", "note": "[surface] + 4 NH₃ → [vacancy] + Hf(NH₂)₄ + 4 HF. It starts from a rebuilt surface, 1.19 eV below the prepared one in r²SCAN+rVV10, in which the Hf atom has already come out onto the surface, 6.3 Å from its site, and has 6 F as neighbours. An O and an F have also traded sites 8 Å from that atom, which gives 0.2 eV of that gain. The whole face can rebuild to a lower form. Its own record lists a doubt.", "r²SCAN+rVV10": 7.82, "HSE06-D3(BJ)": 7.32, "rev-vdW-DF2": 7.06, "RPBE": 6.05, "ωB97M-V": 7.7}, {"member": "fluorinated monoclinic ZrO₂(-111), with 18.0 F per nm²", "note": "[surface] + 4 NH₃ → [vacancy] + Zr(NH₂)₄ + 4 HF. It starts from a rebuilt surface, 0.85 eV below the prepared one in r²SCAN+rVV10, in which the Zr atom has already come out onto the surface, 6.4 Å from its site, and has 6 F as neighbours. An O and an F have also traded sites 8 Å from that atom, which gives 0.2 eV of that gain. The whole face can rebuild to a lower form. Its own record lists a doubt.", "r²SCAN+rVV10": 7.95, "HSE06-D3(BJ)": 7.44, "rev-vdW-DF2": 7.22, "RPBE": 6.17, "ωB97M-V": 7.82}, {"member": "fluorinated rutile SnO₂(110), with 9.3 F per nm²", "note": "[surface] + 4 NH₃ → [vacancy] + Sn(NH₂)₄ + 4 HF. Its own record lists a doubt.", "r²SCAN+rVV10": 8.23, "HSE06-D3(BJ)": 7.64, "rev-vdW-DF2": 6.77, "RPBE": 4.96, "ωB97M-V": 8.02}, {"member": "fluorinated wurtzite ZnO(10-10), with 11.9 F per nm²", "note": "[surface] + 2 NH₃ → [vacancy] + Zn(NH₂)₂ + 2 HF. Around the vacancy, 1 of the surface's own O has changed site. That state's energy includes this, on which the methods can differ much. The whole face can rebuild to a lower form.", "r²SCAN+rVV10": 3.84, "HSE06-D3(BJ)": 3.59, "rev-vdW-DF2": 3.22, "RPBE": 2.5, "ωB97M-V": 3.73}, {"member": "fluorinated α-Al₂O₃(0001), with 10.2 F per nm²", "note": "[surface] + 3 NH₃ → [vacancy] + Al(NH₂)₃ + 3 HF. It starts from a rebuilt surface, 0.97 eV below the prepared one in r²SCAN+rVV10, in which the Al atom has moved 5.5 Å and has 3 F and 3 O as neighbours. Its own record lists a doubt.", "r²SCAN+rVV10": 7.51, "HSE06-D3(BJ)": 7.15, "rev-vdW-DF2": 6.84, "RPBE": 5.87, "ωB97M-V": 7.23}, {"member": "fluorinated α-Al₂O₃(0001), with 15.3 F per nm²", "note": "[surface] + 3 NH₃ → [vacancy] + Al(NH₂)₃ + 3 HF. Its own record lists a doubt.", "r²SCAN+rVV10": 7.91, "HSE06-D3(BJ)": 7.46, "rev-vdW-DF2": 6.96, "RPBE": 5.46, "ωB97M-V": 7.6}, {"member": "fluorinated β-Ga₂O₃(010), with 11.6 F per nm²", "note": "[surface] + 3 NH₃ → [vacancy] + Ga(NH₂)₃ + 3 HF. In r²SCAN+rVV10 the vacancy can heal by 1.2 eV. The whole face can rebuild to a lower form.", "r²SCAN+rVV10": 6.42, "HSE06-D3(BJ)": 5.6, "rev-vdW-DF2": 5.33, "RPBE": 3.71, "ωB97M-V": 6.21}, {"member": "α-AlF₃(01-12) at its fivefold site", "note": "[surface] + 3 NH₃ → [vacancy] + Al(NH₂)₃ + 3 HF. In r²SCAN+rVV10 the vacancy can heal by 0.7 eV.", "r²SCAN+rVV10": 8.75, "HSE06-D3(BJ)": 8.09, "rev-vdW-DF2": 7.71, "RPBE": 6.25, "ωB97M-V": 8.4}, {"member": "α-AlF₃(01-12) at its sixfold site", "note": "[surface] + 3 NH₃ → [vacancy] + Al(NH₂)₃ + 3 HF. In r²SCAN+rVV10 the vacancy can heal by 0.8 eV.", "r²SCAN+rVV10": 8.82, "HSE06-D3(BJ)": 8.16, "rev-vdW-DF2": 7.77, "RPBE": 6.33, "ωB97M-V": 8.46}, {"member": "α-AlF₃(01-12) with one added AlF₃ unit", "note": "[surface] + 3 NH₃ → [vacancy] + Al(NH₂)₃ + 3 HF.", "r²SCAN+rVV10": 6.57, "HSE06-D3(BJ)": 6.05, "rev-vdW-DF2": 5.8, "RPBE": 4.83, "ωB97M-V": 6.25}, {"member": "β-ZrF₄(100)", "note": "[surface] + 4 NH₃ → [vacancy] + Zr(NH₂)₄ + 4 HF.", "r²SCAN+rVV10": 8.74, "HSE06-D3(BJ)": 8.07, "rev-vdW-DF2": 7.69, "RPBE": 5.93, "ωB97M-V": 8.6}, {"member": "β-ZrF₄(100) with one added ZrF₄ unit", "note": "[surface] + 4 NH₃ → [vacancy] + Zr(NH₂)₄ + 4 HF. It starts from a rebuilt surface, 0.06 eV below the prepared one in r²SCAN+rVV10, in which the Zr atom has 6 F as neighbours. HSE06-D3(BJ), rev-vdW-DF2 and above all RPBE put the prepared surface below the rebuilt one, which shifts their values wherever only one side is rebuilt.", "r²SCAN+rVV10": 7.39, "HSE06-D3(BJ)": 6.51, "rev-vdW-DF2": 6.34, "RPBE": 4.41, "ωB97M-V": 7.23}], "agreement": {"margin": 0.03, "all methods but RPBE": {"on_each_member's_sign": {"agree": 21, "disagree": 0}, "on_each_pair's_order": {"agree": 189, "disagree": 16, "too_close_to_tell": 5}}, "all methods": {"on_each_member's_sign": {"agree": 21, "disagree": 0}, "on_each_pair's_order": {"agree": 174, "disagree": 31, "too_close_to_tell": 5}}, "HSE06-D3(BJ) against r²SCAN+rVV10": {"on_each_member's_sign": {"agree": 21, "disagree": 0}, "on_each_pair's_order": {"agree": 204, "disagree": 4, "too_close_to_tell": 2}, "mean_difference": -0.522, "mean_absolute_difference_as_percent_of_the_mean_size": 7.0, "mean_absolute_difference_in_changes_between_members_as_percent_of_their_mean_size": 17.9}, "rev-vdW-DF2 against r²SCAN+rVV10": {"on_each_member's_sign": {"agree": 21, "disagree": 0}, "on_each_pair's_order": {"agree": 197, "disagree": 11, "too_close_to_tell": 2}, "mean_difference": -0.934, "mean_absolute_difference_as_percent_of_the_mean_size": 11.9, "mean_absolute_difference_in_changes_between_members_as_percent_of_their_mean_size": 19.3}, "ωB97M-V against r²SCAN+rVV10": {"on_each_member's_sign": {"agree": 21, "disagree": 0}, "on_each_pair's_order": {"agree": 202, "disagree": 5, "too_close_to_tell": 3}, "mean_difference": -0.206, "mean_absolute_difference_as_percent_of_the_mean_size": 2.7, "mean_absolute_difference_in_changes_between_members_as_percent_of_their_mean_size": 8.9}, "RPBE against r²SCAN+rVV10": {"on_each_member's_sign": {"agree": 21, "disagree": 0}, "on_each_pair's_order": {"agree": 183, "disagree": 25, "too_close_to_tell": 2}, "mean_difference": -2.24, "mean_absolute_difference_as_percent_of_the_mean_size": 28.5, "mean_absolute_difference_in_changes_between_members_as_percent_of_their_mean_size": 49.3}}}, {"quantity": "the energy of the whole removal from the bulk crystal, in eV", "methods_and_checks": ["A model of a step in thermal atomic layer etching. Materials and reagents are varied systematically, so this pair needn't be a known or workable etch. Each value is the energy of its equation's right side less the left, so a large positive one is a very unfavourable step. What isn't in square brackets is a gas. Each gas is the one written molecule, though some would condense or form dimers, as those of Al and Ga do strongly. Plane-wave PAW DFT, with no zero-point terms. Learned potentials proposed the structures, r²SCAN+rVV10 converged them, and any other method is a single point on those. RPBE has no dispersion term, so can put a state that dispersion binds, as it does a large adsorbed molecule, far too high. This sort missed our check against the temperatures at which chlorosilanes and TiCl₄ begin to etch fluoride powders, which tests only an order. Over 17 cases, the energy of an atom's whole removal from one flat face in r²SCAN+rVV10 put 28 of 38 like pairs (74%) in the measured order, where the mark was 75% and chance gives 50%. Those cases rest on seven slabs, and no other ligand or sort of surface was tested. With two or more ligands on the atom, one search alone can miss a far lower form. "], "members": [{"member": "GaF₃(01-12) at its fivefold site", "note": "[Ga's share of the crystal] + 3 NH₃ → Ga(NH₂)₃ + 3 HF. It doesn't depend on the face.", "r²SCAN+rVV10": 4.37, "HSE06-D3(BJ)": 3.78, "rev-vdW-DF2": 3.56, "RPBE": 2.64, "ωB97M-V": 4.06}, {"member": "HfF₄(100)", "note": "[Hf's share of the crystal] + 4 NH₃ → Hf(NH₂)₄ + 4 HF. It doesn't depend on the face.", "r²SCAN+rVV10": 7.77, "HSE06-D3(BJ)": 7.11, "rev-vdW-DF2": 6.84, "RPBE": 5.51, "ωB97M-V": 7.6}, {"member": "LaF₃(0001)", "note": "[La's share of the crystal] + 3 NH₃ → La(NH₂)₃ + 3 HF. It doesn't depend on the face.", "r²SCAN+rVV10": 9.35, "HSE06-D3(BJ)": 8.93, "rev-vdW-DF2": 8.6, "RPBE": 7.08, "ωB97M-V": 9.39}, {"member": "LiF(100)", "note": "[Li's share of the crystal] + NH₃ → Li(NH₂) + HF. It doesn't depend on the face.", "r²SCAN+rVV10": 4.67, "HSE06-D3(BJ)": 4.74, "rev-vdW-DF2": 4.36, "RPBE": 3.96, "ωB97M-V": 4.55}, {"member": "MgF₂(110)", "note": "[Mg's share of the crystal] + 2 NH₃ → Mg(NH₂)₂ + 2 HF. It doesn't depend on the face.", "r²SCAN+rVV10": 7.05, "HSE06-D3(BJ)": 6.79, "rev-vdW-DF2": 6.43, "RPBE": 5.67, "ωB97M-V": 6.76}, {"member": "ScF₃(100) at its fivefold site", "note": "[Sc's share of the crystal] + 3 NH₃ → Sc(NH₂)₃ + 3 HF. It doesn't depend on the face. Its own record lists a doubt.", "r²SCAN+rVV10": 7.94, "HSE06-D3(BJ)": 7.66, "rev-vdW-DF2": 7.32, "RPBE": 6.58, "ωB97M-V": 7.83}, {"member": "SnF₄(001)", "note": "[Sn's share of the crystal] + 4 NH₃ → Sn(NH₂)₄ + 4 HF. It doesn't depend on the face.", "r²SCAN+rVV10": 4.41, "HSE06-D3(BJ)": 3.65, "rev-vdW-DF2": 3.54, "RPBE": 2.58, "ωB97M-V": 3.99}, {"member": "SrF₂(111)", "note": "[Sr's share of the crystal] + 2 NH₃ → Sr(NH₂)₂ + 2 HF. It doesn't depend on the face.", "r²SCAN+rVV10": 8.02, "HSE06-D3(BJ)": 7.85, "rev-vdW-DF2": 7.51, "RPBE": 6.61, "ωB97M-V": 7.95}, {"member": "α-AlF₃(01-12) at its fivefold site", "note": "[Al's share of the crystal] + 3 NH₃ → Al(NH₂)₃ + 3 HF. It doesn't depend on the face.", "r²SCAN+rVV10": 6.49, "HSE06-D3(BJ)": 6.0, "rev-vdW-DF2": 5.78, "RPBE": 4.82, "ωB97M-V": 6.19}, {"member": "α-AlF₃(01-12) at its sixfold site", "note": "[Al's share of the crystal] + 3 NH₃ → Al(NH₂)₃ + 3 HF. It doesn't depend on the face.", "r²SCAN+rVV10": 6.49, "HSE06-D3(BJ)": 6.0, "rev-vdW-DF2": 5.78, "RPBE": 4.82, "ωB97M-V": 6.19}, {"member": "α-AlF₃(01-12) with one added AlF₃ unit", "note": "[Al's share of the crystal] + 3 NH₃ → Al(NH₂)₃ + 3 HF. It doesn't depend on the face.", "r²SCAN+rVV10": 6.49, "HSE06-D3(BJ)": 6.0, "rev-vdW-DF2": 5.78, "RPBE": 4.82, "ωB97M-V": 6.19}, {"member": "β-ZrF₄(100)", "note": "[Zr's share of the crystal] + 4 NH₃ → Zr(NH₂)₄ + 4 HF. It doesn't depend on the face.", "r²SCAN+rVV10": 7.89, "HSE06-D3(BJ)": 7.26, "rev-vdW-DF2": 7.01, "RPBE": 5.66, "ωB97M-V": 7.73}, {"member": "β-ZrF₄(100) with one added ZrF₄ unit", "note": "[Zr's share of the crystal] + 4 NH₃ → Zr(NH₂)₄ + 4 HF. It doesn't depend on the face.", "r²SCAN+rVV10": 7.89, "HSE06-D3(BJ)": 7.26, "rev-vdW-DF2": 7.01, "RPBE": 5.66, "ωB97M-V": 7.73}], "agreement": {"margin": 0.03, "all methods but RPBE": {"on_each_member's_sign": {"agree": 13, "disagree": 0}, "on_each_pair's_order": {"agree": 73, "disagree": 1, "too_close_to_tell": 4}}, "all methods": {"on_each_member's_sign": {"agree": 13, "disagree": 0}, "on_each_pair's_order": {"agree": 69, "disagree": 2, "too_close_to_tell": 7}}, "HSE06-D3(BJ) against r²SCAN+rVV10": {"on_each_member's_sign": {"agree": 13, "disagree": 0}, "on_each_pair's_order": {"agree": 73, "disagree": 1, "too_close_to_tell": 4}, "mean_difference": -0.446, "mean_absolute_difference_as_percent_of_the_mean_size": 6.7, "mean_absolute_difference_in_changes_between_members_as_percent_of_their_mean_size": 14.9}, "rev-vdW-DF2 against r²SCAN+rVV10": {"on_each_member's_sign": {"agree": 13, "disagree": 0}, "on_each_pair's_order": {"agree": 73, "disagree": 0, "too_close_to_tell": 5}, "mean_difference": -0.716, "mean_absolute_difference_as_percent_of_the_mean_size": 10.5, "mean_absolute_difference_in_changes_between_members_as_percent_of_their_mean_size": 11.0}, "ωB97M-V against r²SCAN+rVV10": {"on_each_member's_sign": {"agree": 13, "disagree": 0}, "on_each_pair's_order": {"agree": 73, "disagree": 1, "too_close_to_tell": 4}, "mean_difference": -0.205, "mean_absolute_difference_as_percent_of_the_mean_size": 3.1, "mean_absolute_difference_in_changes_between_members_as_percent_of_their_mean_size": 8.2}, "RPBE against r²SCAN+rVV10": {"on_each_member's_sign": {"agree": 13, "disagree": 0}, "on_each_pair's_order": {"agree": 69, "disagree": 2, "too_close_to_tell": 7}, "mean_difference": -1.72, "mean_absolute_difference_as_percent_of_the_mean_size": 25.2, "mean_absolute_difference_in_changes_between_members_as_percent_of_their_mean_size": 29.0}}}]}